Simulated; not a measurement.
{"formula": "La4GeSbSe2", "space_group": "P2/m", "property": "Mössbauer parameters", "of": {"nucleus": "121Sb"}, "method": {"name": "r²SCAN+rVV10", "program": "dft", "known_error": "In our tests its isomer shifts missed 16 measured ones by 0.5 mm/s on average, and its quadrupole couplings missed 83 measured ones of various elements, three of them Sb's, by 10% in the median."}, "notes": ["The parameters are for atoms at rest. Velocities are for the γ ray of 37.13 keV. The coupling is eQVzz, for the ground level's tabulated quadrupole moment Q of −543 mb (Stone, IAEA, INDC(NDS)-0833, 2021).", "The isomer shift is against InSb, from the density at the nucleus by a straight line that is fitted to the measured shifts of 16 sites. In our tests that line put InSb itself at +0.47 mm/s, and not at zero. How well it ranks similar crystals hasn't been tested.", "Spin–orbit coupling is left out, which can move the gradients at and beside Sb. In our tests it moved some heavy elements' by next to nothing, and Bi's in Bi₂Se₃ by over half."], "values": {"sites": {"Sb": {"isomer_shift_mm_per_s": 1.14, "quadrupole_coupling_mm_per_s": -0.99, "Vzz_1e21_V_per_m2": 2.26, "asymmetry": 0.75, "Vzz_axis": "at 52° to its shortest bond (to La)"}}}, "structure": {"cell": {"a": 7.609, "b": 4.435, "c": 7.707, "beta": 109.55}, "sites": [["La", "2m", 0.2509, 0, 0.7602], ["La", "2n", 0.2449, 0.5, 0.2394], ["Ge", "1a", 0, 0, 0], ["Sb", "1f", 0, 0.5, 0.5], ["Se", "1e", 0.5, 0.5, 0], ["Se", "1g", 0.5, 0, 0.5]], "relaxed_in": "r²SCAN+rVV10", "starting_structure": "a calculated one from the Alexandria database"}, "ground_state": {"method": "r²SCAN+rVV10", "program": "dft", "energy_above_hull_meV_per_atom": 28, "magnetic_order": "none"}, "notes_on_the_results": {"notes": ["By Löwdin's projections, Sb's valence shell holds 1.50 s and 3.86 p electrons, of which the p orbital along the axis of Vzz holds 1.30 electrons, and the two across it 1.28 each on average. These counts move charge from anions to cations, so they compare only between sites with like neighbours, and to about 0.03 electron. In our tests an imbalance of under 0.2 electron followed the gradient poorly. In a few test crystals an s electron was worth about −19 mm/s of shift, and a p electron +1."]}, "run_times": {"this_property": ["r²SCAN+rVV10 single point with electric field gradients, 2 runs (8 atoms): 31 s (784 k-points) and 56 s (1,764 k-points) on 16 vCPUs (AMD EPYC).", "r²SCAN+rVV10 single point (8 atoms, 384 k-points): 21 s on 16 vCPUs (AMD EPYC).", "Together these used 29 vCPU-minutes."]}}